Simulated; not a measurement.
{"material": "amorphous SiO₂/largely crystalline HfO₂ with an oxide layer of 75% Sc and 25% Al", "family": "dipole layers between amorphous silica and largely crystalline hafnia", "design": {"dopant": "Sc", "codopant": "Al", "share": 25}, "added_cations_1e14_per_cm2": {"Al": 1.81, "Sc": 5.44}, "method": "Learned potentials made this structure. NEP89 quenched the two films, and PET-MAD relaxed them, and then, with every mass set to 25 u, melted the middle of the stack at 5000 K, held it at 3200 K for 4.5 ps, cooled it to 1400 K in 9 ps and then to 100 K, and relaxed it. r²SCAN at 500 eV (PAW, Γ point, dipole correction) then relaxed it for up to 12 steps, towards 0.12 eV/Å. Atoms tagged 0 stayed where the potentials put them, and those tagged 2 moved as one body. The undoped stacks' and crystalline oxides' values were calculated beforehand in the DFT code, with the same PAW files. A threshold shift is the vacuum step of a blank, which is the same stack with a layer of HfO₂, less this stack's.", "check_against_measurements": "This method missed its check: for six elements, differences between mean shifts were 0.32 V off, where 0.25 was allowed and predicting no change gives 0.44. That supports a large change's direction, and not its size. The other quantities are unchecked. Measured with Al alone, in other stacks: +40 mV for each 10¹⁴/cm² (Suarez-Segovia et al., IEEE Electron Device Letters), and +0.12 V for 0.56 nm of its oxide (Zheng et al., IEEE Transactions on Electron Devices, 2022). Measured with Sc alone, in other stacks: −0.05 V for a whole film of its oxide, with fixed charge taken out (Adachi et al., ECS Transactions 11(4), 157, 2007).", "limits": "There is no silicon channel, gate metal or fixed charge, and the layer was put at the interface by hand. The potentials have no explicit long-range electrostatics. PET-MAD's energies favour large dipoles more than r²SCAN's do, so it probably exaggerates differences between layers. The slab's free faces can set its gap. The melt's height is fixed by an assumed volume for each oxide, which the added thickness mostly repeats.", "note": "This is one small glass. Its step scatters from glass to glass by 0.6 to 1.2 V, depending on the layer, so only the mean of many is a prediction. A state's shares are as the DFT code divides it among the atoms, and another division would give other shares.", "zero_of_the_shifts": "The blank only adds HfO₂ to HfO₂, which should shift nothing, yet its vacuum step lies 0.26 ± 0.05 V from that of the stack with no layer, for an unknown cause. So the zero of these shifts is unsure by about that much, and those from the blank were mostly more negative than the measured ones. This layer's mean shift is negative from the blank and positive from the stack with no layer, so the calculation doesn't show which way it moves a threshold.", "threshold_shift_of_all_cells_V": {"mean": -0.063, "standard_error": 0.067, "cells": 127, "mean_from_the_stack_with_no_layer": 0.198}, "r2SCAN": {"vacuum_step_hafnia_less_silica_eV": -2.19, "slab_gap_eV": 4.01, "highest_filled_state_shares": {"Si": 0.01, "O": 0.94, "Hf": 0.02, "Sc": 0.02, "Al": 0.01}, "lowest_empty_state_shares": {"Si": 0.0, "O": 0.39, "Hf": 0.61, "Sc": 0.0, "Al": 0.0}, "threshold_shift_V": 0.258, "largest_force_left_eV_per_angstrom": 0.055, "dopants": {"Al": {"effective_coordination_number": 4.3, "oxygen_bond_angstrom": 1.796, "share_of_its_oxygens_on_Si": 0.11, "share_of_its_oxygens_on_Hf": 0.89}, "Sc": {"effective_coordination_number": 4.95, "oxygen_bond_angstrom": 2.075, "share_of_its_oxygens_on_Si": 0.5, "share_of_its_oxygens_on_Hf": 0.62}}, "Si_O_Si_bridges": 42, "oxygens_on_one_Si": 12, "O_O_bonds": 0}, "structure_from_the_learned_potentials": {"cell_angstrom": [10.5, 10.5, 29.0], "elements": "Si O O O O Si Si O O O Si O Si O O Si Si O Si Si O O O O O O O Si O O Si O O O O O O O Si O Si Si O O Si O Si O O O O Si O O O O Si O O O Si O O Si O O Si O O Si Si Si O Hf Hf O O O O O O O O Hf O Hf O O O O O Hf O Hf O Hf O O O O O Hf Hf O O Hf Hf O O O O O Hf Hf O O O O Hf Hf O O O O Hf Hf O O O O Hf Hf O O Hf Hf O Hf Hf O O O Hf O Sc Sc O O Sc O O O O Al O Sc Sc Sc O Al O O O O", "tags": "00000101101101110010101010110010110000110110010101101101111000011010010022122212111111222121212112212111221211122211112212211211122222211221221111111111111111111111", "positions_angstrom": [[2.89, 8.423, 5.957], [7.888, 6.806, 6.305], [8.286, 2.009, 7.283], [9.665, 8.575, 5.809], [4.387, 8.602, 5.381], [8.438, 0.698, 13.558], [6.776, 9.222, 8.838], [4.452, 3.759, 10.052], [1.578, 6.543, 13.211], [8.072, 8.752, 7.974], [9.442, 8.528, 12.563], [2.699, 4.819, 11.605], [1.938, 3.24, 7.024], [7.228, 0.029, 9.634], [8.079, 5.894, 10.834], [9.418, 5.324, 10.026], [1.843, 8.073, 8.498], [3.144, 2.26, 6.544], [7.278, 7.348, 11.06], [1.388, 6.0, 6.498], [6.166, 2.05, 10.734], [4.971, 0.527, 5.791], [1.568, 1.207, 13.278], [1.742, 9.541, 5.599], [9.82, 3.742, 9.752], [8.966, 5.626, 8.493], [8.488, 8.451, 11.25], [0.571, 2.747, 9.45], [0.643, 9.047, 7.957], [0.4, 2.81, 6.72], [1.997, 1.385, 11.732], [2.182, 4.626, 6.261], [6.436, 7.948, 9.78], [9.49, 1.515, 14.376], [7.006, 9.18, 5.546], [5.868, 2.868, 6.236], [1.496, 6.551, 8.03], [10.315, 5.756, 6.201], [1.898, 9.055, 11.418], [0.247, 5.871, 10.863], [8.16, 8.385, 6.38], [6.947, 0.655, 11.063], [8.232, 1.059, 11.962], [10.125, 0.452, 6.329], [8.85, 5.644, 6.87], [3.014, 8.968, 12.584], [0.329, 9.528, 6.419], [2.078, 8.123, 10.094], [4.987, 1.571, 8.295], [0.497, 4.165, 12.849], [4.955, 3.659, 12.795], [9.874, 1.693, 7.301], [8.806, 9.618, 13.604], [5.844, 10.412, 11.994], [2.157, 7.042, 5.521], [6.231, 7.444, 12.273], [2.359, 7.038, 14.554], [3.465, 2.097, 11.763], [2.048, 0.062, 10.833], [5.635, 9.435, 7.711], [4.702, 1.822, 6.703], [6.578, 3.609, 8.597], [3.113, 8.473, 7.574], [1.229, 5.361, 12.117], [9.392, 7.116, 13.302], [1.97, 3.516, 8.609], [3.898, 3.746, 11.589], [10.328, 1.296, 8.786], [8.047, 4.34, 6.406], [5.499, 2.721, 9.397], [7.188, 3.207, 7.127], [5.518, 9.542, 6.098], [3.452, 2.091, 21.791], [10.451, 0.621, 23.184], [1.785, 7.617, 17.505], [6.947, 2.09, 21.796], [5.196, 4.578, 23.561], [5.202, 7.019, 23.612], [5.03, 1.365, 16.652], [5.203, 9.828, 23.557], [2.161, 0.705, 16.276], [7.448, 0.362, 17.423], [8.805, 8.698, 19.869], [3.451, 10.025, 19.519], [4.401, 0.236, 14.237], [10.263, 4.722, 19.515], [10.448, 4.619, 21.604], [10.446, 7.342, 21.799], [10.456, 9.87, 21.6], [8.607, 0.682, 19.727], [1.704, 9.825, 23.555], [4.98, 7.35, 18.36], [3.449, 4.619, 21.605], [3.498, 4.567, 19.46], [10.449, 2.093, 21.798], [6.91, 4.502, 19.517], [1.713, 8.78, 19.941], [3.45, 7.34, 21.801], [8.697, 4.578, 23.559], [8.44, 5.8, 19.189], [6.954, 7.338, 21.792], [1.656, 2.049, 17.51], [8.548, 5.908, 14.584], [10.129, 3.536, 17.904], [1.704, 1.766, 23.607], [3.452, 0.62, 23.182], [6.116, 0.059, 15.819], [8.695, 7.023, 23.619], [0.426, 6.149, 18.272], [5.368, 5.782, 19.531], [5.206, 0.647, 19.2], [3.456, 9.865, 21.6], [6.95, 5.872, 23.188], [8.698, 3.208, 22.086], [5.165, 3.317, 19.976], [3.031, 6.339, 18.62], [8.675, 3.346, 19.972], [6.672, 5.805, 14.594], [6.948, 0.623, 23.187], [8.699, 8.458, 22.084], [1.823, 6.198, 15.907], [1.697, 4.575, 23.56], [8.703, 9.831, 23.552], [5.189, 8.729, 20.003], [8.625, 1.943, 18.232], [1.699, 8.456, 22.083], [9.517, 4.258, 15.041], [10.365, 0.992, 17.88], [3.498, 3.049, 18.094], [5.197, 1.771, 23.614], [5.198, 3.21, 22.086], [5.202, 8.456, 22.085], [1.693, 7.017, 23.613], [6.95, 9.868, 21.603], [10.445, 5.871, 23.189], [6.986, 9.866, 19.364], [1.629, 3.842, 19.903], [1.7, 3.208, 22.084], [3.446, 5.87, 23.191], [0.098, 8.723, 17.845], [8.697, 1.771, 23.613], [6.951, 4.616, 21.605], [0.056, 10.048, 19.395], [6.804, 3.059, 18.069], [5.19, 1.675, 13.065], [0.231, 4.945, 16.465], [5.082, 6.386, 16.738], [2.002, 8.48, 15.292], [2.452, 10.346, 14.594], [1.364, 3.331, 15.951], [3.95, 6.998, 14.216], [6.96, 1.026, 14.262], [3.492, 8.794, 17.872], [5.14, 2.193, 18.22], [5.844, 8.649, 15.048], [8.889, 7.463, 18.113], [0.374, 2.85, 14.257], [5.002, 8.793, 13.076], [1.945, 0.794, 19.264], [5.45, 6.862, 15.149], [1.084, 2.391, 10.908], [9.159, 6.573, 16.316], [6.886, 8.265, 18.079], [0.43, 8.951, 12.097]]}, "structure_after_r2SCAN": {"cell_angstrom": [10.5, 10.5, 29.0], "elements": "Si O O O O Si Si O O O Si O Si O O Si Si O Si Si O O O O O O O Si O O Si O O O O O O O Si O Si Si O O Si O Si O O O O Si O O O O Si O O O Si O O Si O O Si O O Si Si Si O Hf Hf O O O O O O O O Hf O Hf O O O O O Hf O Hf O Hf O O O O O Hf Hf O O Hf Hf O O O O O Hf Hf O O O O Hf Hf O O O O Hf Hf O O O O Hf Hf O O Hf Hf O Hf Hf O O O Hf O Sc Sc O O Sc O O O O Al O Sc Sc Sc O Al O O O O", "tags": "00000101101101110010101010110010110000110110010101101101111000011010010022122212111111222121212112212111221211122211112212211211122222211221221111111111111111111111", "positions_angstrom": [[2.89, 8.423, 5.957], [7.888, 6.806, 6.305], [8.286, 2.009, 7.283], [9.665, 8.575, 5.809], [4.387, 8.602, 5.381], [8.371, 0.525, 13.602], [6.776, 9.222, 8.838], [4.451, 3.712, 10.082], [1.484, 6.424, 13.161], [8.072, 8.752, 7.974], [9.378, 8.386, 12.548], [2.641, 4.669, 11.628], [1.938, 3.24, 7.024], [7.244, 0.0, 9.66], [8.03, 5.802, 10.805], [9.388, 5.267, 10.009], [1.843, 8.073, 8.498], [3.144, 2.26, 6.544], [7.236, 7.263, 10.999], [1.388, 6.0, 6.498], [6.185, 2.027, 10.731], [4.971, 0.527, 5.791], [1.547, 1.094, 13.223], [1.742, 9.541, 5.599], [9.8, 3.693, 9.733], [8.966, 5.626, 8.493], [8.46, 8.342, 11.215], [0.574, 2.728, 9.433], [0.643, 9.047, 7.957], [0.4, 2.81, 6.72], [1.979, 1.292, 11.678], [2.182, 4.626, 6.261], [6.417, 7.919, 9.737], [9.464, 1.273, 14.439], [7.006, 9.18, 5.546], [5.868, 2.868, 6.236], [1.496, 6.551, 8.03], [10.315, 5.756, 6.201], [1.82, 8.964, 11.411], [0.218, 5.8, 10.84], [8.16, 8.385, 6.38], [6.918, 0.619, 11.081], [8.181, 0.981, 12.033], [10.125, 0.452, 6.329], [8.85, 5.644, 6.87], [2.937, 8.858, 12.573], [0.329, 9.528, 6.419], [2.039, 8.043, 10.097], [4.987, 1.571, 8.295], [0.388, 4.051, 12.803], [4.872, 3.519, 12.847], [9.874, 1.693, 7.301], [8.692, 9.439, 13.595], [5.799, 10.35, 11.971], [2.157, 7.042, 5.521], [6.172, 7.334, 12.199], [2.27, 6.829, 14.52], [3.465, 1.96, 11.713], [1.981, -0.041, 10.801], [5.635, 9.435, 7.711], [4.702, 1.822, 6.703], [6.578, 3.609, 8.597], [3.113, 8.473, 7.574], [1.163, 5.231, 12.086], [9.331, 6.965, 13.26], [1.97, 3.516, 8.609], [3.864, 3.626, 11.6], [10.328, 1.296, 8.786], [8.047, 4.34, 6.406], [5.512, 2.706, 9.4], [7.188, 3.207, 7.127], [5.518, 9.542, 6.098], [3.313, 1.738, 21.668], [10.312, 0.267, 23.061], [1.647, 7.35, 17.457], [6.808, 1.737, 21.673], [5.058, 4.225, 23.438], [5.064, 6.666, 23.489], [4.898, 1.042, 16.615], [5.064, 9.474, 23.434], [2.061, 0.456, 16.193], [7.33, 0.05, 17.357], [8.665, 8.364, 19.763], [3.335, 9.696, 19.408], [4.341, 0.034, 14.192], [10.115, 4.412, 19.395], [10.31, 4.265, 21.481], [10.307, 6.988, 21.676], [10.318, 9.516, 21.477], [8.488, 0.358, 19.635], [1.565, 9.471, 23.432], [4.85, 7.013, 18.231], [3.31, 4.266, 21.482], [3.362, 4.243, 19.341], [10.311, 1.74, 21.675], [6.781, 4.182, 19.398], [1.584, 8.415, 19.793], [3.311, 6.986, 21.678], [8.559, 4.225, 23.437], [8.293, 5.479, 19.071], [6.815, 6.984, 21.67], [1.528, 1.777, 17.416], [8.472, 5.66, 14.435], [9.945, 3.269, 17.778], [1.565, 1.413, 23.484], [3.314, 0.267, 23.059], [6.0, -0.227, 15.769], [8.557, 6.669, 23.496], [0.277, 5.871, 18.194], [5.227, 5.439, 19.406], [5.08, 0.323, 19.14], [3.317, 9.511, 21.478], [6.811, 5.518, 23.065], [8.559, 2.855, 21.963], [5.031, 2.971, 19.857], [2.91, 6.007, 18.486], [8.54, 3.016, 19.863], [6.598, 5.564, 14.415], [6.81, 0.269, 23.064], [8.56, 8.105, 21.961], [1.696, 5.961, 15.835], [1.558, 4.221, 23.437], [8.565, 9.478, 23.429], [5.056, 8.378, 19.889], [8.5, 1.631, 18.139], [1.56, 8.102, 21.961], [9.404, 4.002, 14.936], [10.251, 0.716, 17.809], [3.375, 2.727, 17.998], [5.059, 1.418, 23.491], [5.06, 2.857, 21.963], [5.064, 8.103, 21.962], [1.555, 6.663, 23.49], [6.811, 9.514, 21.48], [10.306, 5.517, 23.066], [6.862, 9.541, 19.263], [1.484, 3.508, 19.758], [1.562, 2.855, 21.961], [3.308, 5.516, 23.068], [-0.06, 8.445, 17.733], [8.559, 1.418, 23.49], [6.812, 4.262, 21.482], [-0.074, 9.744, 19.282], [6.674, 2.739, 17.967], [5.139, 1.549, 13.116], [0.086, 4.692, 16.368], [5.052, 6.088, 16.604], [1.929, 8.264, 15.255], [2.374, 10.122, 14.497], [1.245, 3.087, 15.884], [3.845, 6.758, 14.156], [6.896, 0.844, 14.306], [3.387, 8.48, 17.762], [5.016, 1.876, 18.169], [5.758, 8.393, 14.941], [8.746, 7.158, 17.994], [0.302, 2.653, 14.161], [4.945, 8.66, 12.999], [1.819, 0.452, 19.166], [5.376, 6.598, 15.009], [1.092, 2.338, 10.881], [9.027, 6.301, 16.193], [6.752, 7.966, 17.966], [0.366, 8.867, 12.123]]}, "run_times": ["melt and quench of 2 cells with the learned potential PET-MAD, 64 runs (164 atoms): 2,057 to 5,938 s each on 4 vCPUs (AMD EPYC, Intel Xeon).", "r²SCAN relaxation, 128 runs (164 atoms): 103 to 852 s each on 16 vCPUs (AMD EPYC, Intel Xeon).", "HSE06 single point, 4 runs (164 atoms): 403 to 654 s each on 16 vCPUs (AMD EPYC)."]}